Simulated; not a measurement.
{"formula": "LiNbO3", "space_group": "Pbcm", "property": "spin–orbit splittings at the band edges", "method": {"name": "r²SCAN with spin–orbit coupling", "program": "dft", "known_error": "In our tests on 11 semiconductors with no atom heavier than tellurium, r²SCAN's split-off energies were typically 5% under the measured ones (in Carrier and Wei, arXiv:cond-mat/0403409), while its gaps are usually too narrow, and its spin splittings have had only one test against measurement (Sakano et al., arXiv:1205.3005)."}, "notes": ["The bands, and so the gap, were made self-consistent with spin–orbit coupling, with no atom moved.", "The crystal has an inversion, which with time reversal keeps every level twofold, so no band's spins are split.", "Coordinates of k are in the reciprocal axes of the conventional cell.", "The remaining notes are on the crystal's structure and ground state.", "In a wide-gap oxide of Ti, V, Nb, Ta, Mo or W, the gap in r²SCAN is typically 0 to 15% below the measured edge of absorption, by our tests."], "values": {"r²SCAN_gap_without_the_coupling_eV": 3.32, "r²SCAN_gap_with_the_coupling_eV": 3.32, "valence_top_at": "near k = (0.38, 0, 0)", "conduction_bottom_at": "Γ", "valence_spin_splitting_meV": 0, "valence_spin_splitting_coefficient_α_eV_Å": 0, "conduction_spin_splitting_meV": 0, "conduction_spin_splitting_coefficient_α_eV_Å": 0}, "measured": ["Measured on LiNbO3 (trigonal, R3c): band gap 4.2 eV (single crystal).", "Measured on LiNbO3 (R3c): optical gap 3.72 eV (single crystal, undoped).", "Measured on LiNbO3 (R3c): optical gap 3.78 eV."], "structure": {"cell": {"a": 5.206, "b": 5.458, "c": 14.953}, "sites": [["Li", "4c", 0.2395, 0.25, 0], ["Li", "4d", 0.2452, 0.2324, 0.25], ["Nb", "8e", 0.2582, 0.7464, 0.1252], ["O", "4c", 0.8685, 0.25, 0], ["O", "4d", 0.3676, 0.8177, 0.25], ["O", "8e", 0.0651, 0.0317, 0.6556], ["O", "8e", 0.4321, 0.0877, 0.0949]], "relaxed_in": "r²SCAN", "starting_structure": "a calculated one from the Materials Project"}, "ground_state": {"method": "r²SCAN", "program": "dft", "energy_above_hull_meV_per_atom": 29, "magnetic_order": "none"}, "notes_on_the_results": {"notes": ["Without the coupling, neither edge is a threefold level that lies clear of the other bands, so no split-off energy is given.", "The remaining notes are on the crystal's structure and ground state.", "The crystal lies 29 meV per atom above another structure of this formula, a measured one (COD 2101175) in space group R3c."]}, "run_times": {"this_property": ["r²SCAN+SOC single point with band energies (40 atoms, 24 k-points, with a search for the band edges over many further k-points): 20 s on 16 vCPUs (AMD EPYC)."]}}